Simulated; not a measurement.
{"what": "Modifying a surface, as before an etch: OH replaced by F, on hydroxylated monoclinic ZrO₂(001), with 7.5 bridging OH per nm²", "coverage": "2 exchanges in the cell, which is 1.9 per nm², or 1/2 for each (1×1) cell of the unreconstructed face", "series": "The coverage changes, through 1, 2, 4, 6 and 8 in the cell.", "method": "Plane-wave PAW DFT in our DFT code, with a smooth cutoff centred on 570 eV, a Γ-centred 2×2 mesh, a dipole correction, and Gaussian smearing of 0.02 eV, extrapolated to zero. Slabs and gases were relaxed in r²SCAN+rVV10. RPBE, rev-vdW-DF2 and HSE06 are single points on the r²SCAN+rVV10 structures and lattice, and of those only rev-vdW-DF2 has dispersion. The cell keeps the untreated lattice, so a modified layer can be strained. Energies have no zero-point, thermal or spin–orbit terms, and none is a barrier. Each slab's energy had a search for lower electronic states, spin-polarised ones included (a lighter one in HSE06). Each gas is the lowest of a few shapes, in each functional's own lowest spin, which needn't be the measured ground state.", "starting_surface": "Zr₃₂H₁₆O₇₂, over 107.3 Å². The slab was cut from the bulk crystal, with 4 trilayers, of which the lowest is held. Water was split on it, at places that were sought with the learned potential PET-MAD and ranked in r²SCAN+rVV10. Its back has the same ending, which is held too.", "search": "Basin hopping with short anneals, on the learned potentials PET-MAD-XS and PET-MAD-S (1.6), which have no spin, tried 6,460 structures, with the added atoms on the surface, in its bonds and beneath it. The lowest structures on like materials and with other added elements were also tried here, first on a learned potential. The surface's own atoms could move, but none was added or lost beyond the exchange, which fixes only the net composition. A structure didn't count if a molecule had come off (but for a hydride that hydrogen bonds hold), if two like added atoms had bonded, if one lay among the held atoms, or if it stood over 6 Å above the starting top. DFT calculated 16 of them and relaxed 10, with PET-MAD-S choosing the optimiser's steps. The lowest in this cell needn't be the real surface's form, nor one that it can reach.", "known_errors": "This surface's values haven't been checked against measurements. On elemental metals, r²SCAN+rVV10 overbound 14 measured adatoms by a mean 12% of their bonds (0.41 eV), and RPBE erred by 5%. Against nine measured enthalpies of reactions among main-group gases, the bare electronic energies were off by a mean 2% (0.16 eV) in r²SCAN+rVV10, 8% in RPBE, 5% in rev-vdW-DF2 and 2% in HSE06. Against four of tungsten's fluorides, which also lack spin–orbit coupling, r²SCAN+rVV10 overbound by a mean 7% (0.9 eV). Removal energies haven't been checked against measurements, and aren't etch rates. They can jump by several eV between coverages, with how well the hole heals. Of about 1,600 whose remaining atoms another calculation also reached, a fifth were over 10% lower with the rest in its lowest known form. RPBE's removal energies can be far below the others'. In one test each on Si, TiN and HfO₂, relaxing the slabs in RPBE at its own volume raised them by 1, 5 and 19% (up to 0.65 eV), which closed under a fifth of that difference. A second search, twice as hard and from another seed, ended over 0.05 eV a cell above or below the first in 3 of 78 plain overlayers, and in 33 of 76 rebuilt layers. Those 33 differed by a median 3% of the mean reaction energy (0.04 eV), and four by over 10%. On the same structures and one k-point, VASP differed from our DFT code by a mean 0.7% in both 173 reaction energies (0.01 eV) and 100 removal energies (0.03 eV).", "lowest_structure_in_r²SCAN+rVV10": "The added atoms lie on the surface, and break none of its back bonds.", "reaction_energies_eV (negative is downhill)": [{"reaction": "OH(surface) + HF(g) → F(surface) + H₂O(g)", "mean_from_the_starting_surface": {"r²SCAN+rVV10": -0.49, "RPBE": -0.58, "rev-vdW-DF2": -0.46, "HSE06": -0.51}, "methods_on_its_sign": "they agree", "mean_from_1_to_2_in_the_cell": {"r²SCAN+rVV10": -0.49, "RPBE": -0.58, "rev-vdW-DF2": -0.45, "HSE06": -0.5}}, {"reaction": "OH(surface) + 1/2 F₂(g) → F(surface) + 1/2 O₂(g) + 1/2 H₂(g)", "mean_from_the_starting_surface": {"r²SCAN+rVV10": -0.82, "RPBE": -0.92, "rev-vdW-DF2": -0.74, "HSE06": -0.8}, "methods_on_its_sign": "they agree"}], "the_modified_layer": {"about": "All in r²SCAN+rVV10, as means over each group. For the surface's own atoms, two numbers are the values before and after the modification. Bonds are judged by distance. A back bond joins two of the starting surface's atoms, other than H and terminal groups, and counts as broken once it's 25% longer or another atom has gone into it. ICOHP (more negative for a stronger covalent bond, and not a bond energy) and the bond order ICOBI come from our DFT code's own, still provisional projection, and compare only between bonds of the same elements. Bader's charges are left out where their basins are in doubt. Löwdin's depend on the projection, and show only trends.", "added_atoms": [{"atoms": "2 F, bonded to 2 Zr", "height_over_those_Å": 1.27, "Bader_charge_e": -0.77, "Löwdin_charge_e": -0.48, "F–Zr": {"length_Å": 2.149, "ICOHP_eV": -3.46, "ICOBI": 0.37}}], "lowest_and_highest_added_atom_over_the_starting_top_Å": [-0.55, -0.55], "mean_distance_to_the_nearest_like_added_atom_Å": {"F": 7.33}, "the_surface's_atoms": [{"atoms": "4 Zr, bonded to 1 F of the added atoms", "rise_Å": -0.01, "Bader_charge_e": [2.66, 2.68], "change_of_Löwdin_charge_e": 0.03, "back_bonds_an_atom": {"before": 6.5, "kept": 5.5, "lost_in_the_exchange": 1.0}, "kept_back_bonds": {"to": "O", "length_Å": [2.139, 2.133], "ICOHP_eV": [-4.35, -4.41], "ICOBI": [0.578, 0.589]}}], "broken_back_bonds_in_the_cell": 0}, "levels_eV": {"about": "The edges are the highest filled and lowest empty levels on the mesh, from the vacuum over the top face. The whole slab's are often states of its untreated back, so the upper half's take only levels with a third or more of their weight above about the starting slab's middle, and can jump by 1 eV or more as a level crosses that share. They are a thin slab's, which may be surface states, and aren't the bulk's ionisation energy or electron affinity.", "edges": {"r²SCAN+rVV10": {"before": {"whole_slab": [-7.09, -2.69], "upper_half": [-7.09, -2.69]}, "after": {"whole_slab": [-7.41, -3.0], "upper_half": [-7.41, -3.0]}}, "HSE06": {"before": {"whole_slab": [-7.84, -2.32], "upper_half": [-7.84, -2.32]}, "after": {"whole_slab": [-8.16, -2.64], "upper_half": [-8.17, -2.64]}}}, "rise_of_the_vacuum_level_over_the_held_atoms'_potential": {"r²SCAN+rVV10": 0.3, "RPBE": 0.29, "rev-vdW-DF2": 0.29, "HSE06": 0.31}}, "other_structures": {"others_that_r²SCAN+rVV10_relaxed_to_within_0.01_to_0.2_eV_a_cell": 2, "some_with_other_sites_or_bonds (which needn't be the next lowest)": [{"r²SCAN+rVV10_energy_above_this_one_eV_a_cell": 0.53, "added_atoms": "2 F bonded to 2 Zr. Broken bonds of the surface's own: 1."}]}, "structure": {"about": "Relaxed in r²SCAN+rVV10, in Cartesian Å, and without its 76 deepest atoms.", "cell": [[10.255, 0.0, 0.0], [0.0, 10.464, 0.0], [0.0, 0.0, 31.0]], "added": ["F 8.09 3.90 13.00", "F 2.96 9.13 13.00"], "others": ["H 3.46 3.27 13.60", "H 8.59 8.51 13.60", "O 8.06 9.13 13.09", "O 2.94 3.90 13.09", "H 6.24 10.23 12.92", "H 1.11 5.00 12.92", "H 1.12 10.26 12.89", "H 6.25 5.03 12.89", "O 7.61 6.54 12.79", "O 2.49 1.30 12.79", "O 2.43 6.56 12.77", "O 7.56 1.33 12.77", "O 0.50 9.65 12.45", "O 5.63 4.42 12.45", "O 0.51 4.44 12.39", "O 5.64 9.67 12.39", "Zr 8.92 0.23 11.88", "Zr 3.79 5.46 11.88", "Zr 8.94 5.46 11.84", "Zr 3.82 0.23 11.84", "Zr 1.72 2.78 11.62", "Zr 6.84 8.01 11.62", "Zr 1.71 8.02 11.62", "Zr 6.84 2.79 11.62", "O 10.22 1.74 11.32", "O 5.09 6.98 11.32", "O 10.20 7.01 11.31", "O 5.07 1.78 11.31", "O 3.21 3.99 10.51", "O 8.34 9.22 10.51", "O 8.35 3.98 10.51", "O 3.22 9.21 10.51", "O 2.77 6.53 10.22", "O 7.90 1.30 10.22", "O 7.90 6.53 10.22", "O 2.78 1.30 10.22", "O 0.88 3.55 9.69", "O 6.01 8.78 9.69", "O 0.88 8.79 9.68", "O 6.01 3.56 9.68"]}, "run_times": ["r²SCAN+rVV10 relaxation of the starting surface in our DFT code, with other functionals' single points (120 atoms): 1,897 s on 16 vCPUs (Intel Xeon).", "r²SCAN+rVV10 relaxations of a gas in our DFT code, with other functionals' single points, 5 runs (2 to 3 atoms): 29 to 1,851 s each on 8 vCPUs (AMD EPYC).", "relaxations with the treatment undone, on the learned potential PET-MAD-S (1.6): 319 s on 16 vCPUs (Intel Xeon).", "HSE06 single points in our DFT code, from r²SCAN+rVV10's states (120 atoms): 1,622 s on 32 vCPUs (AMD EPYC 9755).", "basin hopping on the learned potentials PET-MAD-XS and PET-MAD-S (1.6), 2 runs (118 atoms): 1,368 to 1,680 s each on 16 vCPUs (AMD EPYC).", "r²SCAN+rVV10 relaxations of a coverage's candidates in our DFT code, with other functionals' single points (118 atoms): 4,232 s on 16 vCPUs (Intel Xeon).", "relaxations with a learned potential, and not DFT, 3 runs (118 atoms): 2 s each on one shared H100.", "a look for atoms to remove, on the learned potential PET-MAD-S (1.6): 1 s on 16 vCPUs (AMD EPYC).", "HSE06 single points in our DFT code, from r²SCAN+rVV10's states (118 atoms): 46 s on one H100."]}